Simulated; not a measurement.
{"formula": "Ba5Ca6", "space_group": "Immm", "property": "relaxed structure and formation energy", "method": {"name": "r²SCAN", "program": "dft", "known_error": "On alloys and other crystals with few anions or none in our tests, it missed measured formation enthalpies by 0.05 eV per atom and volumes by 1.5% on average. Its competing phases and elements may have used any of our builds. Put on one zero, their energies agreed within 0.13 meV per atom in nine of ten, but about one magnetic run in fifty ended in another state."}, "notes": ["A learned potential took the relaxation's first steps, and DFT finished it. No distortion of lower symmetry was looked for, except any that an order of spins or orbitals brings, so the crystal may be unstable against one.", "The hull is built from a list of measured and predicted phases of these elements, in the same method. Most of those were relaxed by a learned potential and then loosely by DFT, which in a few left the potential's cell as it was.", "The states at the Fermi level are averaged over about 0.1 eV.", "A label such as Ba1 counts that element's sites, in the structure's order.", "The formation energy is relative to bcc Ba and fcc Ca.", "Our list of phases has no other structure of this formula, so none was compared."], "caution": "Some of these results are doubtful; see the notes after them.", "values": {"formation_energy_eV_per_atom": 0.084, "energy_above_hull_meV_per_atom": 84, "cohesive_energy_eV_per_atom": 1.98, "band_gap_eV": 0.0, "states_at_fermi_level_per_eV_per_atom": 0.8, "unenhanced_sommerfeld_coefficient_mJ_per_K2_per_mol_of_atoms": 1.88, "density_g_per_cm3": 2.55, "volume_Å3_per_atom": 54.84, "magnetic_order": "ferrimagnetic", "kind_of_order_is_decided_in_this_method": true, "net_moment_μB_per_formula_unit": 0.08, "dimensions_of_bonding": 3, "is_polar": false, "nearest_neighbours_Å": {"Ca–Ca": 3.69, "Ba–Ca": 3.84, "Ba–Ba": 4.16}, "neighbours": {"Ba1": "8 Ca (4 at 3.84 and 4 at 4.58 Å) and 4 Ba at 4.30 Å", "Ba2": "8 Ca (4 at 4.15, 2 at 4.26 and 2 at 4.39 Å) and 5 Ba (2 at 4.16, 2 at 5.13 and 1 at 5.22 Å)", "Ba3": "6 Ba (2 at 4.16, 2 at 4.30 and 2 at 5.13 Å) and 8 Ca (2 at 4.16, 2 at 4.54 and 4 at 4.62 Å)", "Ca1": "5 Ca (1 at 3.73 and 4 at 3.98 Å) and 6 Ba (2 at 4.16, 2 at 4.26 and 2 at 4.58 Å)", "Ca2": "4 Ca (1 at 3.69, 2 at 3.98 and 1 at 4.35 Å) and 7 Ba at 3.84 to 4.62 Å"}, "lowest_mixture_of_other_formulas": [{"formula": "Ca", "share_of_atoms": 0.545}, {"formula": "Ba", "share_of_atoms": 0.455}], "energy_above_that_mixture_meV_per_atom": 84}, "structure": {"cell": {"a": 6.659, "b": 10.012, "c": 18.098}, "sites": [["Ba", "2a", 0, 0, 0], ["Ba", "4i", 0, 0, 0.2885], ["Ba", "4j", 0.5, 0, 0.1508], ["Ca", "4h", 0, 0.1862, 0.5], ["Ca", "8l", 0, 0.3158, 0.12]], "relaxed_in": "r²SCAN", "before_relaxation": {"source": "a calculated one from the Alexandria database", "space_group": "Immm", "cell": {"a": 6.682, "b": 9.972, "c": 17.475}, "sites": [["Ba", "2a", 0, 0, 0], ["Ba", "4i", 0, 0, 0.2892], ["Ba", "4j", 0.5, 0, 0.1518], ["Ca", "4h", 0, 0.1897, 0.5], ["Ca", "8l", 0, 0.3144, 0.1231]]}}, "notes_on_the_results": {"notes": ["DFT often gives a metal weak moments that the real one lacks, so this one's may not be real."]}, "run_times": {"relaxation_and_ground_state": ["The learned potential PET-MAD, first guess at the structure, which DFT may not use (11 atoms): 10 s on 4 vCPUs (Intel Xeon).", "r²SCAN single point, 3 runs (11 atoms): from 15 s (72 k-points, light settings) to 89 s (64 k-points, spin-polarised, light settings) on 4 vCPUs (Intel Xeon), summing to 2.5 min.", "r²SCAN single point, 8 runs (spin-polarised, light settings): from 12 s (11 atoms, 80 k-points) to 67 s (22 atoms, 40 k-points) on 16 vCPUs, summing to 5.3 min.", "r²SCAN relaxation, 7 runs: from 14 s (11 atoms, 160 k-points, 2 steps) to 8.6 min (22 atoms, 72 k-points, spin-polarised, 2 steps) on 16 vCPUs, summing to 18 min.", "r²SCAN single point (44 atoms, 20 k-points, spin-polarised, light settings): 5.0 min on 16 vCPUs (AMD EPYC).", "r²SCAN single point with band energies (11 atoms, 160 k-points, bands at 77 k-points, spin-polarised): 2.1 min on 16 vCPUs (Intel Xeon).", "Together these used 8.4 vCPU-hours."]}}